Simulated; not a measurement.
{"formula": "Na2Cr2O7", "space_group": "P-1", "property": "band gap", "method": {"name": "HSE06, without phonons or spin–orbit coupling, but for the values that name the coupling", "program": "dft", "known_error": "We have no test on chromates, and in our tests on 35 oxides of other early transition metals with wide gaps, HSE06 lay 1.0 eV above the measured edge of absorption on average."}, "notes": ["The chromate ion also absorbs light below this gap, by an excitation within the ion, so the gap is no edge of absorption.", "HSE06's band edges were sought on its k-mesh, at points where the ground state's bands lie at or near their edges, and where its own levels pointed to a narrower gap. So a place that symmetry doesn't fix is usually taken from those bands, and is only rough.", "Coordinates of k are in the reciprocal axes of the conventional cell."], "caution": "The crystal's structure or ground state is in some doubt; see the notes after the results.", "structure": {"cell": {"a": 6.95, "b": 6.969, "c": 7.322, "alpha": 62.74, "beta": 85.12, "gamma": 82.86}, "sites": [["Na", "2i", 0.128, 0.2312, 0.3317], ["Na", "2i", 0.3404, 0.3855, 0.7456], ["Cr", "2i", 0.156, 0.7489, 0.2434], ["Cr", "2i", 0.3666, 0.8709, 0.8033], ["O", "2i", 0.0021, 0.3905, 0.7779], ["O", "2i", 0.0618, 0.8926, 0.3542], ["O", "2i", 0.2457, 0.7144, 0.7612], ["O", "2i", 0.3325, 0.5828, 0.3727], ["O", "2i", 0.2468, 0.9244, 0.0008], ["O", "2i", 0.3714, 0.1049, 0.6076], ["O", "2i", 0.4176, 0.2416, 0.1229]], "relaxed_in": "r²SCAN", "starting_structure": "a calculated one from the Materials Project"}, "values": {"band_gap_eV": 4.02, "gap_type": "indirect", "valence_top_at": "zone-boundary point k = (0.5, 0.5, 0)", "conduction_bottom_at": "Γ", "least_direct_gap_eV": 4.1, "least_direct_gap_at": "near k = (0.06, −0.14, 0.03)", "band_gap_with_spin_orbit_eV": 4.01}, "ground_state": {"method": "r²SCAN", "program": "dft", "energy_above_hull_meV_per_atom": 0, "band_gap_eV": 2.82, "magnetic_order": "none"}, "notes_on_the_results": {"notes": ["The gap with spin–orbit coupling is HSE06's, less the 0.01 eV that the coupling takes from the gap in r²SCAN on this structure.", "The remaining notes are on the crystal's structure and ground state.", "The crystal's relaxation moved far from the starting structure."]}, "run_times": {"this_property": ["HSE06 single point with band energies (22 atoms, 36 k-points, bands at 10 k-points): 34 s on 16 vCPUs (AMD EPYC).", "r²SCAN+SOC single point with band energies (22 atoms, 36 k-points, with a search for the band edges over many further k-points): 23 s on 16 vCPUs (AMD EPYC).", "Together these used 15 vCPU-minutes.", "Of these, the runs added for a study of the band edges with spin–orbit coupling (methods run: r²SCAN+SOC) used 6.1 vCPU-minutes.", "A calculation may also rest on runs that weren't added for it."]}}